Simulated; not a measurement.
{"formula": "Sr2Cu2ZrS5", "space_group": "C2/m", "property": "surface energy and band edges", "of": {"face": "(0 1 0)", "termination": "Sr2Cu2ZrS5, with Sr2Cu2ZrS5 at 1.94 Å beneath it as cut"}, "method": {"name": "r²SCAN on a slab, with HSE06 for the band edges that are marked so", "program": "dft", "known_error": "In our tests on ten faces, ionisation energies were on average 0.4 eV off in HSE06 and 0.8 in r²SCAN, and up to 1.1 and 1.7 too low (MgO), and seven faces' affinities 0.3 and 0.4 eV off on average, and up to 0.9 and 1.2; the surface energy is untested."}, "notes": ["The band edges are the crystal's own, and leave out the face's states in the gap.", "The cut breaks 11.2 Sr–S (2.93 to 3.27 Å), 3.7 Cu–S (2.30 Å) and 3.7 Zr–S (2.64 Å) bonds per nm², besides 3.7 Cu–Zr (3.11 Å) contacts, for the two new faces together.", "The slab is bare and stoichiometric. A learned potential (PET-OMat) chose its cut and starting positions, from which r²SCAN relaxed it, with its middle held. A reconstruction may have been missed.", "The remaining notes are on the crystal's structure and ground state.", "r²SCAN puts Cu's and Ag's filled d levels too high, so such a compound's gap is typically 0.6 to 1.1 eV too narrow, and can close."], "caution": "Some of these results are doubtful; see the notes after them.", "values": {"surface_energy_J_per_m2": 0.77, "ionisation_energy_eV": 4.16, "electron_affinity_eV": 3.87, "ionisation_energy_hse06_eV": 4.67, "electron_affinity_hse06_eV": 3.76, "gap_at_face_eV": 0.14, "empty_surface_states_below_conduction_bottom_eV": 0.15, "tensile_surface_stress_averaged_over_directions_N_per_m": 0.1, "outer_atoms_move_out_from_slab_middle_A": {"Sr": -0.13, "Cu": -0.42, "Zr": -0.54, "S": {"least": -0.21, "greatest": 0.41}}}, "structure": {"cell": {"a": 13.078, "b": 3.877, "c": 9.118, "beta": 116.47}, "sites": [["Sr", "4i", 0.1741, 0, 0.7021], ["Cu", "4i", 0.4444, 0, 0.7079], ["Zr", "2a", 0, 0, 0], ["S", "2d", 0, 0.5, 0.5], ["S", "4i", 0.1536, 0, 0.3011], ["S", "4i", 0.385, 0, 0.057]], "relaxed_in": "r²SCAN", "starting_structure": "a calculated one, made by putting other elements into a structure from the Materials Project or the Crystallography Open Database and relaxing it with the learned potential PET-OMat", "slab": {"atoms": 90, "thickness_A": 17.4, "surface_cell": {"a": 9.12, "b": 12.16, "gamma": 74.3}}}, "ground_state": {"method": "r²SCAN", "program": "dft", "energy_above_hull_meV_per_atom": 0, "magnetic_order": "none"}, "notes_on_the_results": {"notes": ["The surface stress isn't converged with thickness: a thinner slab gives 0.6 N/m."]}, "run_times": {"this_property": ["The learned potential PET-OMat, first guess at the structure, which DFT may not use (10 atoms): 11 s on 4 vCPUs (AMD EPYC).", "The learned potential PET-OMat, screening and relaxations of candidate slabs, 3 runs (at most 128 atoms): from 59 s (1 face) to 4.6 min (15 faces) on 16 vCPUs (AMD EPYC), summing to 7.1 min.", "r²SCAN relaxation in a fixed cell, 7 runs (cell with vacuum): from 22 s (30 atoms, 12 k-points, 5 steps) to 96 s (90 atoms, 12 k-points, 5 steps) on 16 vCPUs (AMD EPYC), summing to 5.9 min.", "r²SCAN single point, 9 runs: from 11 s (40 atoms, 4 k-points, cell with vacuum) to 2.0 min (90 atoms, 30 k-points, cell with vacuum) on 16 vCPUs (AMD EPYC), summing to 6.4 min.", "r²SCAN single point, 4 runs: from 14 s (10 atoms, 192 k-points) to 39 s (30 atoms, 10 k-points, cell with vacuum) on 4 vCPUs (AMD EPYC), summing to 1.7 min.", "r²SCAN single point with band energies, 3 runs (cell with vacuum): from 58 s (50 atoms, 24 k-points, bands at 21 k-points) to 3.6 min (90 atoms, 30 k-points, bands at 14 k-points) on 16 vCPUs (AMD EPYC), summing to 6.1 min.", "r²SCAN single point with band energies, 2 runs (10 atoms, bands at 1 k-point): 11 s (81 k-points) and 13 s (108 k-points) on 4 vCPUs (AMD EPYC).", "HSE06 single point with band energies (10 atoms, 81 k-points, bands at 3 k-points): 17 s on 16 vCPUs (AMD EPYC).", "HSE06 single point (10 atoms, 81 k-points): 57 s on 16 vCPUs (AMD EPYC).", "HSE06 single point, 3 runs (cell with vacuum): from 75 s (40 atoms, 4 k-points) to 3.7 min (60 atoms, 6 k-points) on 16 vCPUs (AMD EPYC), summing to 6.5 min.", "Together these used 9.0 vCPU-hours.", "These runs were for 3 cuts of its faces together."]}}